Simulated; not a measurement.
{"formula": "Sr2CuAu6Si", "space_group": "R-3m", "property": "Mössbauer parameters", "of": {"nucleus": "197Au"}, "method": {"name": "r²SCAN", "program": "dft", "known_error": "Those of linear gold(I) were 11 to 38% too small, and those of square-planar gold(III) up to 1.9 mm/s off, most of all where the measured one is near zero."}, "notes": ["Spin–orbit coupling is left out, which can move the gradients at and beside Au. In our tests it moved some heavy elements' by next to nothing, and Bi's in Bi₂Se₃ by over half.", "The line was fitted to shifts from −1.47 to +2.45 mm/s, so one outside that range may be further off."], "structure": {"cell": {"a": 6.645, "c": 17.59}, "sites": [["Sr", "6c", 0, 0, 0.2818], ["Cu", "3a", 0, 0, 0], ["Au", "18h", 0.1435, 0.8565, 0.1077], ["Si", "3b", 0, 0, 0.5]], "relaxed_in": "r²SCAN", "starting_structure": "a calculated one from the Alexandria database"}, "values": {"sites": {"Au": {"isomer_shift_mm_per_s": null, "quadrupole_splitting_mm_per_s": -2.84, "Vzz_1e21_V_per_m2": -26.6, "asymmetry": 0.17, "Vzz_axis": "towards a neighbouring Si"}}}, "ground_state": {"method": "r²SCAN", "program": "dft", "energy_above_hull_meV_per_atom": 72, "magnetic_order": "none"}, "notes_on_the_results": {"notes": ["The parameters are for atoms at rest. Velocities are for the γ ray of 77.3 keV. The splitting has the sign of eQVzz, for the ground level's tabulated quadrupole moment Q of +547 mb (Stone, IAEA, INDC(NDS)-0833, 2021).", "At Au the isomer shift comes out as +4.18 mm/s.", "By Löwdin's projections in the DFT code, Au's d orbitals hold 9.70 electrons, and dxy + dx²−y² − (dxz + dyz)/2 − dz² is +0.10, with z along the axis of Vzz. These counts move charge from anions to cations, so they compare only between sites with like neighbours, and to about 0.03 electron. A positive imbalance makes Vzz more positive, but uneven p orbitals, which aren't counted, often outweigh it.", "The isomer shift is against a source in Pt, from the density at the nucleus by a straight line that is fitted to the measured shifts of 12 sites. It misses those by nearly a fifth of their range, so the shift isn't given as a value.", "The remaining notes are on the crystal's structure and ground state.", "The crystal's relaxation began in space group C2/m with 10 atoms in the primitive cell, and ended within 0.03 Å of the higher symmetry of space group R-3m."]}, "run_times": {"this_property": ["r²SCAN single point with electric field gradients (10 atoms, 1,911 k-points): 2.1 min on 16 vCPUs (Intel Xeon).", "r²SCAN single point with electric field gradients on a coarser k-mesh as a check (10 atoms, 864 k-points): 2.8 min on 4 vCPUs (Intel Xeon).", "r²SCAN single point (10 atoms, 384 k-points): 27 s on 16 vCPUs (Intel Xeon).", "Together these used 52 vCPU-minutes."]}}